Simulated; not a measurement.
{"material": "a (001) superlattice of perovskite CaTiO₃ and CaHfO₃, with 1 and 1 planes of cations in turn, stress-free", "wanted": "its permittivity, soft modes and gap, as a capacitor's dielectric", "series": ["a (001) superlattice of perovskite CaTiO₃ and another oxide, with 1 and 1 planes of cations in turn, stress-free: that oxide changes", "a (hkl) superlattice of perovskite CaTiO₃ and CaHfO₃, with 1 and 1 planes of cations in turn, stress-free: the layers' plane changes"], "method": "Plane-wave PAW DFT in VASP 6.6.1 (a patched build, r10), at 0 K and without spin, in a neutral periodic cell, Ca₈Ti₄Hf₄O₂₄. It has a cutoff of 600 eV, mostly the GW potentials, a correction for Pulay stress, and 8 k-points, moved a quarter of a step off Γ. The learned potential PET-MAD searched for distortions from 34 shaken starts, and PBEsol relaxed its lowest 3 minima and went on from the lowest. Each functional relaxed the atoms and the lattice itself, and went on downhill wherever a vibration at Γ was unstable, alone or with a strain, whose stiffness was taken from the learned potential. So only distortions with this cell's period were tried. PBEsol then relaxed the cell again from forms in which some or all of its oppositely polarised chains of octahedra were made parallel. None ended in another form of this phase that was clearly lower. Force constants are by central differences: along all 117 directions in PBEsol, and along the soft and polar ones (18 in r²SCAN+rVV10 and 23 in the LDA) in the others, with PBEsol's between the rest. Optical permittivities and Born charges are by perturbation theory, which VASP doesn't have for meta-GGAs. So each permittivity that is labelled r²SCAN+rVV10 has that functional's structure and forces, but PBEsol's optical part and Born charges on that structure. For fields of 1 MV/cm, the atoms are relaxed at fixed strain under the field's forces on their zero-field Born charges, with the symmetry that the field leaves. Gaps are on a finer mesh through Γ. A hybrid's is for the r²SCAN+rVV10 structure, as PBEsol's gap there plus the hybrid's change from it on a coarse mesh. The dielectric-dependent hybrid is PBE0 with its share of exact exchange set to 1 over PBEsol's mean optical permittivity there.", "definitions": "Permittivities are relative and at fixed strain, for one domain with classical ions at 0 K, and have no part from moving walls, hopping defects or carriers. a, b and c are the conventional axes of the ideal perovskite structure, as this cell deforms them. Where it shears them, values along a, b and c are along the three perpendicular directions that lie nearest to them. A mean is a third of the trace. A numerical range is for every force constant being 0.1 eV/Å² stiffer or softer, and a permittivity is given as over a value where a direction that carries a dipole is too flat to resolve. The permittivity between two fields is the change in electric displacement over the change in field, each applied to the relaxed cell. An axis's soft mode is the lowest transverse vibration that gives at least a tenth of the ions' permittivity along it, or else the one that gives most. Where several give about a tenth, a slight change in the forces can change which that is. A negative frequency is an imaginary one. A polar distortion is one that allows a polarisation which the ions on their ideal sites wouldn't, and may be only a dopant's off-centring. Shifts are from the nearest ideal sites, less the anions' mean shift. Their polarisation has no part from the electrons, and includes that of the atoms that move around a dopant or vacancy, which isn't ferroelectricity. Space groups hold within 0.012 Å, and coordinations are Hoppe's effective ones. A cell's framework is the bonds of the cations on Ti's sites, up to 1.3 times each one's mean length. The cell counts as its phase while it keeps most of the ideal framework's bonds, gains few others, and keeps roughly its shape, so it may be tilted, distorted, or rebuilt around a dopant.", "known_errors": ["Against measurements, where the first method is judged by marks that were set beforehand. In these checks alone, a cell with any polar distortion counts as having a 1/ε of 0, since none of the measured crystals is ferroelectric.", "1/ε of titanates and KTaO₃ at room temperature, in r²SCAN+rVV10, PBEsol and the LDA: 5 values are off by a mean 46%, 61% and 32%, or with signs −43%, −61% and −12% (mark 20%). That misses. Scored again afterwards, with each polar cell's own permittivity: 5 values are off by a mean 36%, 42% and 32%, or with signs −33%, −41% and −12%.", "1/ε of rutile, titanates and BaZrO₃ under 50 K, in r²SCAN+rVV10, PBEsol and the LDA: 6 values are off by a mean 32%, 49% and 31%, or with signs −27%, −49% and −2.7% (mark 20%). That misses.", "1/ε between undoped oxides or their axes, in r²SCAN+rVV10, PBEsol and the LDA: 20 changes are off by 23%, 24% and 26% of their mean size (mark 50%); the sign is right in 20, 20 and 20 of 20 (mark 80%). That passes. Scored again afterwards, with each polar cell's own permittivity: 20 changes are off by 24%, 26% and 26% of their mean size; the sign is right in 20, 19 and 20 of 20.", "Whether a crystal, alloy or strained film is ferroelectric when cold, in r²SCAN+rVV10, PBEsol and the LDA: it's right in 17, 15 and 17 of 19 (mark 80%). That passes.", "SrTiO₃'s permittivity between ±1 MV/cm at room temperature, from a fit that is probably extrapolated, and which of two directions in rutile a field lowers more, in r²SCAN+rVV10, PBEsol and the LDA: 1 value is off by 39%, 54% and 17%, or with signs 39%, 54% and 17% (mark 30%); the sign is right in 1, 1 and 1 of 1 (mark 100%). That misses.", "Undoped oxides' soft modes at room temperature, in r²SCAN+rVV10, PBEsol and the LDA: 11 values are off by a mean 17%, 27% and 15%, or with signs −14%, −27% and −9% (mark 15%). That misses.", "Undoped oxides' lattice constants at room temperature, in r²SCAN+rVV10, PBEsol and the LDA: 12 values are off by a mean 0.2%, 0.3% and 1.2%, or with signs −0.2%, −0.3% and −1.2% (mark 0.5%). That passes.", "Undoped oxides' optical permittivity, which for the first method is PBEsol's on its structure, in r²SCAN+rVV10, PBEsol and the LDA: 7 values are off by a mean 15%, 16% and 15%, or with signs 15%, 16% and 15% (mark 10%). That misses.", "Undoped oxides' gaps, mostly optical ones, in HSE06, the dielectric-dependent hybrid, r²SCAN+rVV10, PBEsol and the LDA: 18 values are off by a mean 8%, 6%, 29%, 42% and 40%, or with signs −2.6%, 3.0%, −29%, −42% and −40% (mark 10%); 11 changes are off by 38%, 20%, 38%, 48% and 43% of their mean size (mark 50%); the sign is right in 10, 11, 10, 9 and 10 of 11 (mark 80%). That passes.", "No superlattice has a check against measurements.", "Undoped CaTiO₃'s permittivity in r²SCAN+rVV10 is about 290 to 590 along its axes, against a measured 170 at room temperature (quoted by Železný and others).", "A ferroelectric cell's permittivity is that of one frozen domain. So a dopant or strain that makes it more polar can lower it here, and yet raise it at room temperature, by bringing the Curie point nearer. No such permittivity has a check against measurements.", "A finer k-mesh moved a soft mode's force constant by up to 0.1 eV/Å² in rutile, anatase and SrTiO₃, which is about 3% of a permittivity of 100, and 30% of one of 1,000. Equivalent axes can differ by as much. Four cases were repeated whole on finer meshes, which moved their gaps by under 1%.", "In the first 63 repeats in Quantum ESPRESSO, with other potentials, PBEsol's 1/ε differed by a median 3%. Soft crystals differed more: KTaO₃'s permittivity was about 330 here and 2,500 there, and BaO's 109 and 75.", "The learned potential slightly favours polar forms. Of the first 135 cells that were searched again from another seed, two ended lower, by 1 and 4 meV per formula unit. "], "doubts": ["Some of these results are doubtful; see the notes after them."], "static_permittivity_normal_to_the_layers": {"r²SCAN+rVV10": 39.3, "PBEsol": 42.2, "LDA": 40.0}, "static_permittivity_along_a_b_c": {"r²SCAN+rVV10": [41.5, 55.4, 39.3], "PBEsol": [38.4, 53.0, 42.2], "LDA": [56.4, 88.7, 39.9]}, "mean_static_permittivity": {"r²SCAN+rVV10": 45.4, "PBEsol": 44.5, "LDA": 61.7}, "optical_permittivity_along_a_b_c": {"PBEsol on the r²SCAN+rVV10 structure": [5.11, 5.07, 5.16], "PBEsol": [5.08, 5.03, 5.15], "LDA": [5.22, 5.19, 5.23]}, "normal to the layers": {"static_permittivity's_numerical_range": {"r²SCAN+rVV10": [38.5, 40.1], "PBEsol": [41.3, 43.2], "LDA": [39.2, 40.8]}, "permittivity_between_fields_of_±1_MV_per_cm": {"r²SCAN+rVV10": 39.2, "PBEsol": 42.0, "LDA": 39.8}, "polarisation_gained_in_each_field_uC_per_cm2": {"r²SCAN+rVV10": [3.38, 3.38], "PBEsol": [3.63, 3.63], "LDA": [3.44, 3.44]}, "energy_stored_in_each_field_J_per_cm3": {"r²SCAN+rVV10": [1.68, 1.68], "PBEsol": [1.81, 1.81], "LDA": [1.71, 1.71]}}, "soft_mode_along_a_b_c_per_cm": {"r²SCAN+rVV10": [147, 99, 132], "PBEsol": [142, 95, 171], "LDA": [119, 91, 126]}, "its_share_of_the_ions'_permittivity": {"r²SCAN+rVV10": [0.16, 0.12, 0.1], "PBEsol": [0.14, 0.11, 0.12], "LDA": [0.16, 0.37, 0.15]}, "the_cell's_lowest_and_highest_optical_vibration_per_cm": {"PBEsol": [78, 810]}, "gap_eV": {"r²SCAN+rVV10": 3.0, "PBEsol": 2.64, "LDA": 2.41, "HSE06": 4.18, "dielectric-dependent hybrid": 4.42}, "dielectric-dependent_hybrid's_share_of_exact_exchange": 0.196, "space_group": {"r²SCAN+rVV10": "P2_1, with a polar distortion", "PBEsol": "P2_1, with a polar distortion", "LDA": "P2_1, with a polar distortion"}, "a_b_c_A": {"r²SCAN+rVV10": [3.908, 3.898, 3.892], "PBEsol": [3.907, 3.896, 3.887], "LDA": [3.863, 3.85, 3.856]}, "angles_deg": {"r²SCAN+rVV10": [90.0, 91.5, 90.0], "PBEsol": [90.0, 91.7, 90.0], "LDA": [90.0, 91.8, 90.0]}, "volume_per_formula_unit_A3": {"r²SCAN+rVV10": 59.26, "PBEsol": 59.14, "LDA": 57.31}, "mean_polar_shift_of_Ti_along_a_b_c_A": {"r²SCAN+rVV10": [0.0, -0.086, 0.0], "PBEsol": [0.0, -0.096, 0.0], "LDA": [0.0, -0.062, 0.0]}, "polarisation_of_the_ions'_shifts_by_formal_charges_uC_per_cm2": {"r²SCAN+rVV10": 6.0, "PBEsol": 6.6, "LDA": 4.1}, "mean_angle_at_the_anions_that_join_octahedra_deg": {"r²SCAN+rVV10": 149.6, "PBEsol": 149.1, "LDA": 148.5}, "what_explains_them_in_r²SCAN+rVV10": {"by_element": {"Ca": {"mean_bond_A": 2.452, "shortest_bond_A": 2.293, "coordination": 7.0, "largest_shift_A": 0.34, "mean_PBEsol_born_charge_along_a_b_c_e": [2.46, 2.4, 2.44]}, "Ti": {"mean_bond_A": 1.956, "shortest_bond_A": 1.883, "coordination": 5.6, "largest_shift_A": 0.12, "mean_PBEsol_born_charge_along_a_b_c_e": [6.16, 6.22, 5.81]}, "Hf": {"mean_bond_A": 2.064, "shortest_bond_A": 2.051, "coordination": 6.0, "largest_shift_A": 0.01, "mean_PBEsol_born_charge_along_a_b_c_e": [5.68, 5.57, 6.38]}, "O": {"largest_shift_A": 0.67, "mean_PBEsol_born_charge_along_a_b_c_e": [-2.79, -2.76, -2.84]}}, "framework's_bonds": {"ideal": 48, "lost": 0, "new": 0}, "valence_edge": {"over_the_mean_potential_at_the_oxygen_cores_eV": 121.74, "elements'_shares": {"O": 0.94, "Hf": 0.05}}, "conduction_edge": {"over_the_mean_potential_at_the_oxygen_cores_eV": 124.74, "elements'_shares": {"Ti": 0.91, "O": 0.07}}}, "changes": {"from": "perovskite CaTiO₃, stress-free", "1000 over the mean static permittivity": {"r²SCAN+rVV10": 20.0, "PBEsol": 22.3, "LDA": 11.0, "methods_agree_on_the_sign": "yes", "note": "In PBEsol this change is only an estimate, since a direction in the cell that it's compared with is too flat to resolve. With a force constant of 0.02 eV/Å² there, 1000 over that cell's permittivity is 0.2, but it could be from 0 to 0.9."}, "the gap, in eV": {"r²SCAN+rVV10": 0.16, "PBEsol": 0.21, "LDA": -0.01, "HSE06": 0.21, "dielectric-dependent hybrid": 0.56, "methods_agree_on_the_sign": "too close to tell"}}, "r²SCAN+rVV10_structure": {"cell_A": [[7.815, 0.0, -0.106], [0.0, 7.796, 0.0], [-0.105, 0.0, 7.783]], "fractional_positions": {"Ca": "0.0327 0.0004 0.9967; 0.0151 0.9985 0.4591; 0.9718 0.4984 0.0320; 0.9784 0.5005 0.5179; 0.5216 0.0005 0.9821; 0.5282 0.9984 0.4680; 0.4849 0.4985 0.0409; 0.4673 0.5004 0.5033", "Ti": "0.2610 0.2416 0.2541; 0.2390 0.7416 0.2459; 0.7586 0.2397 0.2460; 0.7414 0.7397 0.2540", "Hf": "0.2491 0.2511 0.7492; 0.2509 0.7511 0.7508; 0.7492 0.2503 0.7491; 0.7508 0.7503 0.7509", "O": "0.2923 0.2038 0.0102; 0.9956 0.2179 0.2048; 0.2712 0.0052 0.3027; 0.2046 0.3027 0.4893; 0.0003 0.3149 0.7974; 0.1696 0.0010 0.7187; 0.2954 0.8027 0.0107; 0.0032 0.7842 0.2055; 0.2288 0.5052 0.1973; 0.2077 0.7038 0.4898; 0.0022 0.6860 0.7986; 0.3304 0.5010 0.7813; 0.7003 0.2976 0.0082; 0.4968 0.2842 0.2945; 0.7087 0.0027 0.2178; 0.7970 0.2031 0.4911; 0.4978 0.1860 0.7014; 0.7917 0.0007 0.8221; 0.7030 0.7031 0.0089; 0.5044 0.7179 0.2952; 0.7913 0.5027 0.2822; 0.7997 0.7976 0.4918; 0.4997 0.8149 0.7026; 0.7083 0.5007 0.6779"}}, "notes_on_the_results": {"doubts": ["In r²SCAN+rVV10, PBEsol and the LDA the cell is polar, so its permittivity may be a frozen ferroelectric's, and far from that at room temperature."]}, "run_times": ["a search with the learned potential PET-MAD, 3 runs (20 to 40 atoms): 56 to 131 s each on 16 vCPUs (AMD EPYC, Intel Xeon).", "PBEsol relaxation in VASP, 7 runs (40 atoms): 217 to 1,211 s each on 32 vCPUs (AMD EPYC, Intel Xeon).", "PBEsol forces on displaced atoms in VASP, 7 runs (40 atoms): 1,355 to 2,069 s each on 32 vCPUs (AMD EPYC, Intel Xeon).", "r²SCAN+rVV10 relaxation in VASP (40 atoms): 731 s on 32 vCPUs (Intel Xeon).", "PBEsol permittivity and Born charges by perturbation theory in VASP, 2 runs (40 atoms): 1,772 to 1,858 s each on 32 vCPUs (Intel Xeon).", "r²SCAN+rVV10 forces on displaced atoms in VASP, 6 runs (40 atoms): 767 to 1,343 s each on 32 vCPUs (AMD EPYC, Intel Xeon).", "r²SCAN+rVV10 relaxation under constant forces in VASP (40 atoms): 902 s on 32 vCPUs (AMD EPYC).", "PBEsol relaxation under constant forces in VASP (40 atoms): 225 s on 32 vCPUs (Intel Xeon).", "LDA relaxation in VASP (40 atoms): 491 s on 32 vCPUs (Intel Xeon).", "LDA forces on displaced atoms in VASP, 3 runs (40 atoms): 515 to 1,202 s each on 32 vCPUs (AMD EPYC, Intel Xeon).", "LDA permittivity and Born charges by perturbation theory in VASP (40 atoms): 2,066 s on 32 vCPUs (Intel Xeon).", "LDA relaxation under constant forces in VASP (40 atoms): 279 s on 32 vCPUs (AMD EPYC).", "r²SCAN+rVV10 levels on a fine mesh in VASP (40 atoms): 740 s on 32 vCPUs (AMD EPYC).", "PBEsol levels on a fine mesh in VASP, 2 runs (40 atoms): 390 to 736 s each on 32 vCPUs (AMD EPYC, Intel Xeon).", "LDA levels on a fine mesh in VASP (40 atoms): 625 s on 32 vCPUs (Intel Xeon).", "HSE06 single point in VASP, 3 runs (20 to 40 atoms): 391 to 1,483 s each on 32 vCPUs (AMD EPYC, Intel Xeon).", "dielectric-dependent hybrid single point in VASP (40 atoms): 1,549 s on 32 vCPUs (Intel Xeon).", "PBEsol relaxation in VASP, 4 runs (20 atoms): 103 to 194 s each on 16 vCPUs (AMD EPYC, Intel Xeon).", "PBEsol forces on displaced atoms in VASP, 4 runs (20 atoms): 459 to 638 s each on 16 vCPUs (AMD EPYC, Intel Xeon).", "r²SCAN+rVV10 relaxation in VASP, 2 runs (20 atoms): 630 to 703 s each on 16 vCPUs (AMD EPYC).", "PBEsol permittivity and Born charges by perturbation theory in VASP, 2 runs (20 atoms): 519 to 872 s each on 16 vCPUs (AMD EPYC).", "r²SCAN+rVV10 forces on displaced atoms in VASP, 5 runs (20 atoms): 498 to 1,066 s each on 16 vCPUs (AMD EPYC, Intel Xeon).", "LDA relaxation in VASP, 2 runs (20 atoms): 141 to 231 s each on 16 vCPUs (AMD EPYC).", "LDA forces on displaced atoms in VASP, 4 runs (20 atoms): 151 to 623 s each on 16 vCPUs (AMD EPYC).", "PBEsol levels on a fine mesh in VASP, 2 runs (20 atoms): 107 to 204 s each on 16 vCPUs (AMD EPYC, Intel Xeon)."]}